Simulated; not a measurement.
{"fragment": "SiHCl3", "formula": "SiHCl3", "covered_by": "Br*, 12 in the cell, or 8.8 a nm²", "face": "C54-TiSi₂(111)", "about": "Part of a network of reactions for the thermal atomic layer deposition of TiSi2 on itself. The slab was cut from the crystal at rev-vdW-DF2's lattice (a = 4.805, b = 8.267, c = 8.541 Å), and is 6.9 Å thick, with its lowest 42% of atoms held and Si outermost. In rev-vdW-DF2 it had the lowest surface energy of 26 endings of 9 low-index faces that aren't polar, each in its smallest cell, at chemical potentials midway between those of the film's equilibria with its two neighbouring solids. In rev-vdW-DF2's tests of this slab with Cl, CO and an adatom, a finer k-mesh than the energies' moved an energy of adsorption by up to 0.01 eV (1.1%), a wider cell (where the site was the same) by 0.006 eV (0.5%), and more held layers by 0.04 eV (3.5%), where the percentages are of those energies' mean size. The film is taken to be this form of the crystal, though it may grow in another, or be amorphous.", "method": "Plane-wave PAW DFT in our DFT code. rev-vdW-DF2 made the structures and vibrations, from starts that learned potentials proposed, and r²SCAN+rVV10, optB88-vdW and RPBE are single points on those structures. optB88-vdW is close kin to rev-vdW-DF2, so their agreement shows little. RPBE has no dispersion, so it binds large fragments too weakly, to the slab and to each other. A star marks what is adsorbed. Energies are electronic, with no zero-point energy unless they say so. PET-MAD ran with D3 dispersion. The slab is Ti24Si48, with its lowest 30 atoms held, in a cell of 1.36 nm² by 27.5 Å, with a dipole correction. Its k-mesh is 2×2 shifted for structures and 3×3 for energies, which are extrapolated from a Gaussian smearing of 0.2 eV. Each energy had a search for lower electronic states. rev-vdW-DF2's also tested for a magnet, and the other methods have spin only where it found one. In a bond or a structure the slab's atoms are marked (s) and the layer's (l), and z is from the slab's highest atom under the layer alone. Atoms count as bonded within 1.22 times the sum of their covalent radii plus 0.1 Å, and hollows of different stacking aren't told apart. Wavenumbers are with the slab held still, so by the reduced mass the stretch of a bond to one of its atoms is too low, by up to about half where that atom is much the lighter. The layer is held still too, so the stretch of a heavy atom's bond to one of its light atoms can be several times too low. The layer's copies are spectators, and whatever the equation names is added to them. Every structure has that same count, which stay whole on the slab but are arranged anew, and its energy is taken against the layer alone, as its own search arranged it, which needn't be the lowest way. What is added can squeeze the spectators into the rest of a small cell, which can cost more than on a wide face at this coverage. Only a metal atom that is added, bare or in a complex, may bond to spectators, and not if one of its ligands is their like. Any other bond to one counts as another species, and so as another step. Whether such a layer would form, or last at a process's temperature, isn't tested here.", "the_layer_alone_in_rev-vdW-DF2": {"copies_by_their_bonds": {"Br to 1 Si and 1 Ti": 5, "Br to 1 Si": 4, "Br to 1 Si and 2 Ti": 2, "Br to 2 Si and 1 Ti": 1}, "it_rebuilds_the_face": "It moves atoms of the slab by up to about 1.8 Å."}, "known_errors": ["Against 9 binding energies of H, O and small molecules on Ru, Rh and Ir, derived from measurements, the mean absolute error was 0.33 eV (29% of the mean size) in rev-vdW-DF2, 0.49 (43%) in r²SCAN+rVV10, 0.33 (29%) in optB88-vdW and 0.29 (25%) in RPBE. In rev-vdW-DF2, all of them were too strong. RPBE's error is mostly that of NH₃ and two alkanes, which it binds too weakly or not at all. In rev-vdW-DF2, 7 differences between them of over 0.2 eV (0.61 on average) were 25% off, and 100% had the right sign. So rev-vdW-DF2 missed our pass mark (0.2 eV and 25%, with differences under 50% off and 85% right in sign). Trends between faces are barely tested. No measured case had a halogen, a precursor or a large ligand, or was on Mo or a compound.", "That check is of clean faces. Among spectators only two values were checked, water's binding among O on Ru and CO's barrier to burning among O on Rh (with 0.44 of a layer, against the measured 0.5), and the mean absolute error was 0.18 eV (20% of the mean size) in rev-vdW-DF2, 0.33 (37%) in r²SCAN+rVV10, 0.18 (21%) in optB88-vdW and 0.27 (30%) in RPBE. These are too few for a pass.", "A lower arrangement may exist. A fragment that is no step's reactant has seldom had such a start.", "Of 161 random states and tops on covered faces, a search twice as long from another seed found one lower by over 0.1 eV for 29 (18%), by 1.12 eV at most, and only a higher one for 25. It found one for 1 of the 2 that had none.", "In 14 random cases with no spin in the narrower cells, VASP's r²SCAN+rVV10 gave the saddles' heights over their two ends within 0.008 eV of this program's on average (1.0% of their mean size), and 0.04 eV at worst."], "search": "The learned potential PET-MAD relaxed 112 starts, and then 64 changes to the lowest. The starts brought the free molecule down onto the layer or into a hole in it, or took its poses from the clean face, so a lower form may lie behind a barrier. One more had DFT's state on the clean face, held while the spectators settled. Some were set aside, as one of the slab's atoms left its site (11 starts). Another learned potential relaxed the lowest again. DFT relaxed 7 of the proposed structures.", "reaction": "SiHCl3(g) → SiHCl3*", "its_energy_eV": {"covered": {"rev-vdW-DF2": -0.37, "r²SCAN+rVV10": -0.37, "optB88-vdW": -0.51, "RPBE": 0.19, "range": "0.70 eV, 194% of their mean size (0.14 eV without RPBE)", "signs": "differ, but only by RPBE's"}, "clean": {"rev-vdW-DF2": -0.37, "r²SCAN+rVV10": -0.38, "optB88-vdW": -0.48, "RPBE": 0.21}}, "rise_from_the_clean_face_eV": {"rev-vdW-DF2": 0.01, "r²SCAN+rVV10": 0.0, "optB88-vdW": -0.03, "RPBE": -0.02, "range": "0.04 eV, of values near zero (0.04 eV without RPBE)", "signs": "too near zero to tell"}, "in_rev-vdW-DF2": {"bonded": "it lies clear of the slab", "bonded_on_the_clean_face": "no bond to the slab", "bonds_to_the_slab_Å": "none, and the nearest contact is 4.12 Å", "own_bonds_Å": {"Cl1–Si2": 2.05, "Si2–H3": 1.48, "Si2–Cl4": 2.05, "Si2–Cl5": 2.04}, "bader_charge_e": -0.01, "bader_charges_e": {"Cl1": -0.73, "Si2": 2.8, "H3": -0.62, "Cl4": -0.73, "Cl5": -0.73}, "work_function_eV": {"the_layer_alone": 5.2, "with_it": 5.32}, "wavenumbers_cm-1": "12 16 23 26 38 41 164 166 239 466 561 574 762 778 2243", "to_the_nearest_spectators_Å": ["H3–Br(l) 3.00", "H3–Br(l) 3.18", "Cl4–Br(l) 3.76"], "structure_Å": "Cl1 0.00 0.00 4.58; Si2 -0.81 1.83 4.15; H3 -1.62 1.72 2.92; Cl4 0.70 3.18 3.86; Cl5 -2.00 2.44 5.69; Br(l) -0.82 2.24 0.07; Br(l) -4.05 2.01 0.88; Br(l) 0.81 5.29 0.75"}, "doubts": ["Some of these results are doubtful; see the notes after them."], "notes_on_the_results": {"doubts": ["SiHCl3*, with the layer, moves an atom of the slab by about 1.75 Å, so it doesn't simply lie on the face as that was cut.", "SiHCl3* on the clean face has a pose 0.34 eV lower in rev-vdW-DF2 that counts as broken, though its Si–H distance is only 2.05 Å, so its energy depends on where a bond is taken to end.", "In rev-vdW-DF2 3 of 5 starts of SiHCl3* on the clean face didn't stay as they were. The lowest of those became SiCl3* + H*, 0.34 eV below the given state, which may be short-lived.", "The layer itself may not last. In rev-vdW-DF2 a structure of it in which one of the slab's atoms left its site lay 0.65 eV lower, and was set aside."]}, "run_times": ["a search for a fragment's layers with the learned potential PET-MAD (96 atoms): 2,700 s on 16 vCPUs (AMD EPYC).", "anneals by molecular dynamics, and relaxations with a learned potential, and not DFT (84 atoms): 110 s on one shared H100.", "relaxations with a learned potential, and not DFT, 2 runs (84 to 89 atoms): 3 to 4 s each on one shared H100.", "rev-vdW-DF2 relaxation of a slab in our DFT code, 11 runs (84 to 89 atoms): 79 to 328 s each on 16 vCPUs (AMD EPYC, Intel Xeon).", "rev-vdW-DF2 single point on a slab in our DFT code, with a search for lower electronic states, 4 runs (84 to 89 atoms): 42 to 1,595 s each on 16 vCPUs (AMD EPYC, Intel Xeon).", "a search for a fragment's poses with the learned potential PET-MAD (77 atoms): 491 s on 16 vCPUs (AMD EPYC).", "a search for a fragment's poses among spectators with the learned potential PET-MAD (89 atoms): 874 s on 16 vCPUs (Intel Xeon).", "a search for spectators' places around a held fragment with the learned potential PET-MAD (89 atoms): 482 s on 16 vCPUs (Intel Xeon).", "r²SCAN+rVV10 single point on a slab in our DFT code, with a search for lower electronic states, 2 runs (84 to 89 atoms): 465 to 822 s each on 16 vCPUs (Intel Xeon).", "optB88-vdW single point on a slab in our DFT code, with a search for lower electronic states, 2 runs (84 to 89 atoms): 57 to 60 s each on 16 vCPUs (Intel Xeon).", "RPBE single point on a slab in our DFT code, with a search for lower electronic states, 2 runs (84 to 89 atoms): 35 to 69 s each on 16 vCPUs (AMD EPYC, Intel Xeon).", "rev-vdW-DF2 force constants of an adsorbate by finite differences in our DFT code (89 atoms): 373 s on 16 vCPUs (AMD EPYC)."]}